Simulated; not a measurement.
{"material": "amorphous Ge₁₂Te₇₀Se₁₈", "family": "selector and phase-change alloys", "design": {"base": "Te", "second": "Ge", "second_percent": 12, "third": "Se", "third_percent": 18, "fourth": null, "fourth_percent": 0}, "nominal_atomic_percent": {"Ge": 12.0, "Se": 18.0, "Te": 70.0}, "method": "One cell of this glass, which learned potentials quenched from the melt and DFT then relaxed. One cell's values scatter about the glass's. The melts were cooled under a load, which was chosen to bring six trial glasses near their measured densities. So fast a quench leaves more disorder than a real glass has, and the composition may really crystallise or unmix. VASP then calculated the cells in r²SCAN+rVV10 at one k-point, without spin. A cell counts as relaxed if no force is over 0.15 eV/Å. A learned potential proposes how the ions follow a strain or a field, and directions in which it slides are pinned. That can leave one cell's modulus a fifth too high. The moduli are Voigt's averages, an upper bound. Neighbours are counted within 0.4 Å of the sum of their covalent radii but not across four-membered rings, and their means are over the atoms. The mean bond length averages each kind of bond's median. The formation energy is from the elements' crystals and molecules, whose runs had their own cutoff and k-meshes, with no correction. The electrons' responses are plain r²SCAN's. The spectrum is of independent electrons on a finer mesh, with the empty bands raised by HSE06's shift. Tauc's line is fitted where α is 100,000 to 400,000 per cm. The index is at 1550 nm, from that spectrum alone. The index leaves out the defects' absorption, below the Tauc gap or under 0.25 eV in r²SCAN. A nearly gapless cell's index can be a fifth from the others'.", "check_against_measurements": {"summary": "Against measurements on chalcogenide films and glasses, this method's mean error, and its root-mean-square error in a change, were: density 3% low and 4% (32 cases, and 1 with no value); Young's modulus 14% low and 20% (32 cases); index 7% high and 11% (18 cases); dielectric constant κ 4% high and 24% (8 cases, and 2 with no value); Tauc gap 22% low and 29% (27 cases). Over amorphous materials of all sorts, they were 1% high and 2% for 50 bond lengths, and 1% high and 13% for 53 coordination numbers. Between like materials the Tauc gap did no better than predicting no change. There were too few cases to judge dielectric constant κ. No formation energy or thermal conductivity was compared.", "properties": {"density": {"bar": "met", "least_change_taken_as_resolved": "10%"}, "Young's modulus": {"bar": "missed, with an error in a change of 20%, against a bar of 13% and 44% for predicting no change", "least_change_taken_as_resolved": "22%"}, "refractive index": {"bar": "missed, with an error in a change of 11%, against a bar of 3.5% and 22% for predicting no change", "least_change_taken_as_resolved": "13%"}, "mean bond length": {"bar": "missed, with an error in a change of 2.7% among films, against a bar of 2% and 22% for predicting no change", "least_change_taken_as_resolved": "4%"}, "mean coordination number": {"bar": "missed, with an error in a change of 13% (15% among films), against a bar of 10% and 69% for predicting no change", "least_change_taken_as_resolved": "17%"}}, "failed": {"Tauc gap, between like materials": "an error in a change of 29%, against a bar of 9% and 24% for predicting no change"}}, "atoms_in_the_cell": {"Ge": 12, "Se": 18, "Te": 70}, "density_g_per_cm3": 5.16, "youngs_modulus_gpa": 13.609, "mean_coordination": 2.46, "mean_bond_length_angstrom": 2.694, "formation_energy_ev_per_atom": 0.048, "bulk_modulus_gpa": 14.718, "shear_modulus_gpa": 5.056, "failures": [], "structure_from_the_learned_potential": {"cubic_cell_side_angstrom": 15.156, "positions_angstrom": {"Ge": [[0.212, 3.737, 0.925], [1.24, 4.292, 12.824], [0.405, 14.165, 12.016], [8.869, 2.551, 1.42], [1.153, 3.327, 5.865], [12.036, 0.413, 11.767], [2.156, 1.128, 10.569], [0.162, 7.135, 14.691], [14.187, 5.496, 4.908], [11.816, 11.698, 10.73], [7.625, 5.842, 1.462], [0.161, 10.836, 10.136]], "Se": [[1.418, 1.33, 4.583], [2.141, 2.373, 0.956], [0.45, 14.808, 9.744], [0.497, 9.357, 0.357], [14.342, 8.797, 10.944], [0.579, 11.79, 12.334], [2.295, 0.219, 12.789], [10.432, 10.014, 9.823], [1.346, 5.168, 4.379], [12.962, 7.029, 14.558], [14.399, 3.66, 13.913], [2.987, 3.469, 7.354], [13.723, 2.823, 2.377], [4.26, 4.318, 11.201], [0.992, 5.942, 1.384], [13.726, 14.931, 13.308], [9.662, 4.725, 0.784], [1.338, 6.675, 12.685]], "Te": [[2.525, 13.49, 2.738], [12.908, 10.884, 13.01], [12.523, 4.981, 2.998], [6.145, 13.7, 13.529], [7.993, 2.669, 3.855], [6.931, 13.495, 10.778], [11.701, 6.65, 10.908], [4.473, 13.293, 9.522], [14.041, 3.839, 6.951], [9.592, 11.775, 0.207], [4.356, 6.774, 14.721], [4.819, 6.349, 4.97], [7.838, 5.642, 9.583], [6.773, 1.514, 11.16], [10.256, 13.648, 11.519], [14.987, 15.016, 5.927], [1.118, 3.563, 10.349], [8.494, 9.308, 6.61], [6.58, 13.68, 1.839], [4.543, 2.556, 5.496], [7.047, 7.271, 14.472], [10.376, 3.211, 7.133], [5.683, 4.189, 2.071], [6.759, 11.044, 14.217], [4.672, 6.217, 8.903], [9.607, 6.8, 7.086], [8.56, 10.116, 11.614], [10.451, 1.704, 4.816], [13.019, 9.1, 0.939], [0.422, 14.578, 0.996], [10.239, 4.431, 10.385], [9.912, 14.115, 2.897], [12.571, 14.082, 3.921], [8.468, 0.777, 13.264], [10.228, 10.796, 3.008], [5.473, 8.276, 7.115], [12.666, 1.32, 9.483], [10.902, 2.352, 13.194], [4.188, 10.547, 12.886], [6.943, 13.289, 4.593], [13.507, 12.197, 8.836], [10.601, 0.694, 0.694], [3.406, 3.378, 13.966], [5.596, 10.147, 3.698], [10.981, 10.579, 5.969], [4.327, 12.262, 5.034], [7.756, 12.767, 7.771], [13.593, 7.963, 5.304], [10.386, 13.155, 7.037], [2.378, 10.41, 8.922], [4.447, 0.22, 1.947], [7.209, 0.626, 7.289], [1.307, 11.099, 4.953], [13.772, 12.698, 1.84], [4.764, 8.012, 11.128], [7.877, 7.219, 3.641], [6.751, 3.461, 6.93], [3.53, 8.332, 3.573], [5.976, 9.986, 9.636], [3.502, 9.356, 0.126], [6.644, 2.398, 0.041], [6.726, 4.303, 11.905], [0.029, 7.087, 9.188], [1.339, 12.886, 7.046], [9.831, 0.99, 8.746], [10.409, 8.048, 2.747], [12.309, 7.13, 8.143], [10.438, 9.633, 13.761], [0.686, 8.885, 6.962], [4.136, 0.793, 8.868]]}}, "structure_relaxed_by_dft": {"cubic_cell_side_angstrom": 15.343, "positions_angstrom": {"Ge": [[0.26, 3.764, 0.946], [1.302, 4.328, 13.022], [0.388, 14.342, 12.235], [9.151, 2.617, 1.338], [1.161, 3.423, 6.011], [12.155, 0.252, 11.779], [2.157, 1.173, 10.771], [0.173, 7.18, 14.885], [14.418, 5.591, 5.035], [11.866, 11.753, 10.872], [7.756, 5.898, 1.455], [0.098, 10.984, 10.426]], "Se": [[1.325, 1.406, 4.709], [2.199, 2.369, 0.987], [0.426, 15.046, 9.975], [0.423, 9.406, 0.358], [14.474, 8.93, 11.217], [0.561, 11.978, 12.587], [2.245, 0.287, 13.01], [10.443, 10.05, 10.02], [1.375, 5.21, 4.464], [13.151, 7.019, 14.747], [14.663, 3.641, 14.109], [3.013, 3.542, 7.504], [13.926, 2.888, 2.405], [4.52, 4.631, 11.465], [1.058, 5.964, 1.376], [13.793, 15.079, 13.414], [9.839, 4.851, 0.746], [1.321, 6.712, 12.848]], "Te": [[2.426, 13.803, 2.601], [12.919, 11.052, 13.191], [12.796, 5.043, 3.093], [6.043, 13.906, 13.399], [8.373, 2.707, 3.829], [6.984, 13.68, 10.7], [11.819, 6.623, 11.061], [4.427, 13.488, 9.618], [14.299, 4.05, 7.168], [9.473, 11.876, 0.182], [4.415, 6.786, 15.069], [4.971, 6.784, 5.005], [8.077, 5.765, 9.781], [6.883, 1.544, 11.258], [10.306, 13.744, 11.542], [15.168, 0.014, 6.211], [1.204, 3.623, 10.529], [8.61, 9.301, 6.702], [6.766, 13.651, 2.08], [4.443, 2.635, 5.534], [7.086, 7.153, 14.574], [10.381, 3.167, 7.254], [5.959, 4.098, 2.144], [6.608, 11.339, 14.34], [5.11, 6.316, 9.076], [9.679, 6.787, 7.178], [8.54, 10.288, 11.76], [10.703, 1.556, 4.945], [13.154, 9.126, 0.921], [0.434, 14.568, 0.735], [10.464, 4.329, 10.551], [10.311, 14.443, 2.93], [12.971, 14.059, 3.671], [8.523, 0.683, 13.387], [10.301, 10.921, 3.052], [5.614, 8.508, 7.321], [12.877, 1.151, 9.497], [10.958, 2.239, 13.118], [4.058, 10.499, 13.108], [7.043, 14.191, 4.913], [13.631, 12.268, 9.048], [10.836, 0.727, 0.585], [3.432, 3.429, 14.278], [5.263, 10.885, 3.269], [11.136, 10.619, 5.937], [4.256, 12.617, 5.243], [7.839, 12.805, 7.569], [13.738, 8.028, 5.531], [10.521, 13.14, 7.044], [2.312, 10.53, 9.203], [4.558, 15.091, 1.296], [7.2, 0.538, 7.465], [1.551, 11.464, 5.196], [13.939, 12.643, 1.485], [4.812, 8.078, 11.364], [7.894, 7.425, 3.571], [6.833, 3.245, 6.757], [3.526, 8.726, 3.709], [5.924, 10.191, 9.977], [3.636, 9.367, 0.309], [6.872, 2.356, 0.035], [6.955, 4.323, 12.11], [15.309, 7.318, 9.318], [1.324, 13.258, 7.303], [10.115, 0.897, 8.821], [10.487, 8.199, 2.714], [12.494, 7.171, 8.249], [10.5, 9.836, 14.002], [0.714, 9.144, 7.197], [4.035, 0.804, 8.984]]}}, "run_times": ["melt and quench on a learned NEP in LAMMPS, and an anneal on PET-MAD-S 1.6, 6 runs (100 atoms): 943 to 971 s each on 4 vCPUs (AMD EPYC).", "r²SCAN+rVV10 relaxation in VASP, 6 runs (100 atoms): 765 to 2,453 s each on 16 vCPUs (AMD EPYC, Intel Xeon).", "r²SCAN response to a field in VASP, with no result, 3 runs: 107 to 200 s each on 16 vCPUs (AMD EPYC).", "r²SCAN+rVV10 elastic constants in VASP, 6 runs (100 atoms): 907 to 1,817 s each on 16 vCPUs (AMD EPYC, Intel Xeon).", "HSE06 levels in VASP, 4 runs (100 atoms): 194 to 358 s each on 16 vCPUs (AMD EPYC, Intel Xeon).", "r²SCAN optical spectrum in VASP, 4 runs (100 atoms): 576 to 800 s each on 16 vCPUs (AMD EPYC, Intel Xeon).", "r²SCAN response to a field in VASP (100 atoms): 4,169 s on 16 vCPUs (AMD EPYC).", "r²SCAN+rVV10 force constants in VASP (100 atoms): 688 s on 16 vCPUs (AMD EPYC)."]}